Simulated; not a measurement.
{"series": "Crystals of M2I6", "what_changes": "the metal M, or the crystal's form", "about": "These values are gathered from the members' own records, and the series may have further members that aren't given here. A pair of members is compared in the methods that have both. The methods disagree on it if two put it in opposite orders, each by more than any stated margin, and it's otherwise too close to tell if one is within that margin. Signs are counted likewise. A percentage is null where the mean size is within the margin. Agreement between methods doesn't show that they're right.", "quantities": [{"quantity": "the static energy of sublimation, in kJ/mol", "methods_and_checks": ["Plane-wave PAW DFT in VASP 6.6.1, at 520 eV, without spin–orbit coupling. rev-vdW-DF2 relaxed the crystal, with its cell and in its starting symmetry unless a mode at Γ proved clearly unstable, and the free molecule. r²SCAN-D4, r²SCAN+rVV10 and, in all but the dearest crystals, PBE0-D4 are single points on those structures. The compound is taken to stay this crystal and to evaporate whole: melting, other crystal forms, the loss of a ligand and decomposition weren't calculated, so a value doesn't show that it can be sublimed. In a check against measurements, rev-vdW-DF2 met our marks for enthalpies and temperatures, but missed our mark for changes between like compounds. They're mostly halides, carbonyls, cyclopentadienyls and β-diketonates, with no amide or alkoxide. Some vibrations, single points and gases' shapes were redone after its first scores. On 69 measured crystals the enthalpy's mean error was 13% in rev-vdW-DF2, 13% in r²SCAN-D4, 19% in r²SCAN+rVV10 and 11% in PBE0-D4, with biases of +8%, +3%, +17% and +3%. Part of that is the measurements', as two of one compound differ by 13% on average, in the 39 that have several. In rev-vdW-DF2 the change between 92 like pairs was off by 14 kJ/mol (81% of its mean size), with the right sign in 40 of the 53 changes of 10 kJ/mol or more. On 29, the kelvins at which a measured pressure is reached were off by 8%, 12%, 8% and 12%, in that order of methods, and the pressures by a mean 1.0, 1.6, 1.0 and 1.7 powers of ten. For the 16 metal-organics, hypothetical packings included, log10 of the calculated pressure over the measured one averaged +1.2, +1.9, +0.1 and +2.4, and 9 M(acac)3's entropies of sublimation were 12 to 20% too high, which r²SCAN+rVV10's high enthalpies offset. Hypothetical packings were off by 24% in 25 enthalpies and 15% in 6 temperatures, in rev-vdW-DF2. The worst temperature, ZrBr4's, was off by -44%."], "members": [{"member": "Al2I6 in P2_1/c, COD 8104000", "note": "Free Al2I6 has 1 mode under 15 cm⁻¹ in size. Unless it's only a group's turning, such a mode swings too far in the harmonic model, and each may overstate the pressure two to four times. A second DFT program, our DFT code, repeated 44 early crystals' static energies on the same structures. It differed by a mean 1.5% in r²SCAN+rVV10, but was always lower in rev-vdW-DF2: by 4 to 7% for compounds with carbon, and by up to 18% for halides.", "rev-vdW-DF2": 126.4, "r²SCAN-D4": 93.5, "r²SCAN+rVV10": 110.8, "PBE0-D4": 141.5}, {"member": "Ga2I6 in P2_1/c, COD 8103999", "note": "A second DFT program, our DFT code, repeated 44 early crystals' static energies on the same structures. It differed by a mean 1.5% in r²SCAN+rVV10, but was always lower in rev-vdW-DF2: by 4 to 7% for compounds with carbon, and by up to 18% for halides.", "rev-vdW-DF2": 130.5, "r²SCAN-D4": 103.6, "r²SCAN+rVV10": 118.1, "PBE0-D4": 158.6}, {"member": "In2I6 in P2_1/c, hypothetical, packed as its analogue in COD 8103999", "note": "In is larger than Ga, and has few and small ligands here, so the real compound may well form bridges, and be far less volatile. A second DFT program, our DFT code, repeated 44 early crystals' static energies on the same structures. It differed by a mean 1.5% in r²SCAN+rVV10, but was always lower in rev-vdW-DF2: by 4 to 7% for compounds with carbon, and by up to 18% for halides.", "rev-vdW-DF2": 137.5, "r²SCAN-D4": 104.1, "r²SCAN+rVV10": 125.3, "PBE0-D4": 157.4}], "agreement": {"margin": 2.0, "all methods": {"on_each_member's_sign": {"agree": 3, "disagree": 0}, "on_each_pair's_order": {"agree": 2, "disagree": 0, "too_close_to_tell": 1}}, "r²SCAN-D4 against rev-vdW-DF2": {"on_each_member's_sign": {"agree": 3, "disagree": 0}, "on_each_pair's_order": {"agree": 2, "disagree": 0, "too_close_to_tell": 1}, "mean_difference": -31.1, "mean_absolute_difference_as_percent_of_the_mean_size": 23.6, "mean_absolute_difference_in_changes_between_members_as_percent_of_their_mean_size": 58.6}, "r²SCAN+rVV10 against rev-vdW-DF2": {"on_each_member's_sign": {"agree": 3, "disagree": 0}, "on_each_pair's_order": {"agree": 3, "disagree": 0}, "mean_difference": -13.4, "mean_absolute_difference_as_percent_of_the_mean_size": 10.2, "mean_absolute_difference_in_changes_between_members_as_percent_of_their_mean_size": 30.6}, "PBE0-D4 against rev-vdW-DF2": {"on_each_member's_sign": {"agree": 3, "disagree": 0}, "on_each_pair's_order": {"agree": 2, "disagree": 0, "too_close_to_tell": 1}, "mean_difference": 21.0, "mean_absolute_difference_as_percent_of_the_mean_size": 16.0, "mean_absolute_difference_in_changes_between_members_as_percent_of_their_mean_size": 117.1}}}, {"quantity": "the temperature at which the crystal's vapour pressure is 133 Pa, in K", "methods_and_checks": ["Plane-wave PAW DFT in VASP 6.6.1, at 520 eV, without spin–orbit coupling. rev-vdW-DF2 relaxed the crystal, with its cell and in its starting symmetry unless a mode at Γ proved clearly unstable, and the free molecule. r²SCAN-D4, r²SCAN+rVV10 and, in all but the dearest crystals, PBE0-D4 are single points on those structures. The compound is taken to stay this crystal and to evaporate whole: melting, other crystal forms, the loss of a ligand and decomposition weren't calculated, so a value doesn't show that it can be sublimed. Every method shares rev-vdW-DF2's harmonic vibrations. The crystal has no thermal expansion or disorder, which overstates the entropy of sublimation and the pressure. The gas is ideal, with one conformer and any mirror image. Above its melting point the real pressure is the liquid's, which is lower. In a check against measurements, rev-vdW-DF2 met our marks for enthalpies and temperatures, but missed our mark for changes between like compounds. They're mostly halides, carbonyls, cyclopentadienyls and β-diketonates, with no amide or alkoxide. Some vibrations, single points and gases' shapes were redone after its first scores. On 69 measured crystals the enthalpy's mean error was 13% in rev-vdW-DF2, 13% in r²SCAN-D4, 19% in r²SCAN+rVV10 and 11% in PBE0-D4, with biases of +8%, +3%, +17% and +3%. Part of that is the measurements', as two of one compound differ by 13% on average, in the 39 that have several. In rev-vdW-DF2 the change between 92 like pairs was off by 14 kJ/mol (81% of its mean size), with the right sign in 40 of the 53 changes of 10 kJ/mol or more. On 29, the kelvins at which a measured pressure is reached were off by 8%, 12%, 8% and 12%, in that order of methods, and the pressures by a mean 1.0, 1.6, 1.0 and 1.7 powers of ten. For the 16 metal-organics, hypothetical packings included, log10 of the calculated pressure over the measured one averaged +1.2, +1.9, +0.1 and +2.4, and 9 M(acac)3's entropies of sublimation were 12 to 20% too high, which r²SCAN+rVV10's high enthalpies offset. Hypothetical packings were off by 24% in 25 enthalpies and 15% in 6 temperatures, in rev-vdW-DF2. The worst temperature, ZrBr4's, was off by -44%."], "members": [{"member": "Al2I6 in P2_1/c, COD 8104000", "note": "Free Al2I6 has 1 mode under 15 cm⁻¹ in size. Unless it's only a group's turning, such a mode swings too far in the harmonic model, and each may overstate the pressure two to four times. A second DFT program, our DFT code, repeated 44 early crystals' static energies on the same structures. It differed by a mean 1.5% in r²SCAN+rVV10, but was always lower in rev-vdW-DF2: by 4 to 7% for compounds with carbon, and by up to 18% for halides.", "rev-vdW-DF2": 446.0, "r²SCAN-D4": 326.0, "r²SCAN+rVV10": 390.0, "PBE0-D4": 504.0}, {"member": "Ga2I6 in P2_1/c, COD 8103999", "note": "A second DFT program, our DFT code, repeated 44 early crystals' static energies on the same structures. It differed by a mean 1.5% in r²SCAN+rVV10, but was always lower in rev-vdW-DF2: by 4 to 7% for compounds with carbon, and by up to 18% for halides.", "rev-vdW-DF2": 419.0, "r²SCAN-D4": 356.0, "r²SCAN+rVV10": 403.0, "PBE0-D4": 514.0}, {"member": "In2I6 in P2_1/c, hypothetical, packed as its analogue in COD 8103999", "note": "In is larger than Ga, and has few and small ligands here, so the real compound may well form bridges, and be far less volatile. A second DFT program, our DFT code, repeated 44 early crystals' static energies on the same structures. It differed by a mean 1.5% in r²SCAN+rVV10, but was always lower in rev-vdW-DF2: by 4 to 7% for compounds with carbon, and by up to 18% for halides.", "rev-vdW-DF2": 470.0, "r²SCAN-D4": 358.0, "r²SCAN+rVV10": 435.0, "PBE0-D4": 540.0}], "agreement": {"margin": 5.0, "all methods": {"on_each_member's_sign": {"agree": 3, "disagree": 0}, "on_each_pair's_order": {"agree": 1, "disagree": 1, "too_close_to_tell": 1}}, "r²SCAN-D4 against rev-vdW-DF2": {"on_each_member's_sign": {"agree": 3, "disagree": 0}, "on_each_pair's_order": {"agree": 1, "disagree": 1, "too_close_to_tell": 1}, "mean_difference": -98.3, "mean_absolute_difference_as_percent_of_the_mean_size": 22.1, "mean_absolute_difference_in_changes_between_members_as_percent_of_their_mean_size": 111.8}, "r²SCAN+rVV10 against rev-vdW-DF2": {"on_each_member's_sign": {"agree": 3, "disagree": 0}, "on_each_pair's_order": {"agree": 2, "disagree": 1}, "mean_difference": -35.7, "mean_absolute_difference_as_percent_of_the_mean_size": 8.0, "mean_absolute_difference_in_changes_between_members_as_percent_of_their_mean_size": 78.4}, "PBE0-D4 against rev-vdW-DF2": {"on_each_member's_sign": {"agree": 3, "disagree": 0}, "on_each_pair's_order": {"agree": 2, "disagree": 1}, "mean_difference": 74.3, "mean_absolute_difference_as_percent_of_the_mean_size": 16.7, "mean_absolute_difference_in_changes_between_members_as_percent_of_their_mean_size": 72.5}}}]}